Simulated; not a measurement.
{"formula": "CaBiF5", "space_group": "C2/c", "property": "refractive index and optical absorption", "method": {"name": "r²SCAN with spin–orbit coupling, by independent particles, with the shift that would give HSE06's gap without the coupling, and without excitons, local fields or phonons", "program": "dft", "known_error": "In our tests it missed 15 measured gaps of compounds of Tl, Pb or Bi by 0.4 eV on average, mostly too low, and eight refractive indices were 4% too high."}, "notes": ["Each transition is smeared by 0.1 eV, which limits how well an onset is placed.", "The remaining notes are on the crystal's structure and ground state.", "Without spin–orbit coupling, the gap in r²SCAN of a compound of Pb, Bi or Po can be far wider than the real one, as it is in PbTe and Bi₂Te₃.", "With spin–orbit coupling a gap in r²SCAN is usually too narrow, so it needn't be nearer the real one than the gap without."], "caution": "The crystal's structure or ground state is in some doubt; see the notes after the results.", "structure": {"cell": {"a": 9.687, "b": 7.099, "c": 8.332, "beta": 114.63}, "sites": [["Ca", "4e", 0, 0.4699, 0.25], ["Bi", "4a", 0, 0, 0], ["F", "4e", 0, 0.1358, 0.25], ["F", "8f", 0.0138, 0.3135, 0.9569], ["F", "8f", 0.2497, 0.4672, 0.3643]], "relaxed_in": "r²SCAN", "starting_structure": "a calculated one from the Alexandria database"}, "values": {"refractive_index_at_long_wavelengths": 1.57, "electronic_permittivity": 2.45, "refractive_index_at_589_nm": 1.59, "refractive_index_at_589_nm_by_polarisation": {"at 9° from c": 1.57, "nearly perpendicular to the bc plane": 1.6, "along b": 1.6}, "birefringence_at_long_wavelengths": 0.03, "birefringence_at_589_nm": 0.028, "abbe_number": 31, "onset_of_direct_absorption_at_1_per_μm_eV": 4.69, "onset_above_band_gap_eV": 0.0, "onset_of_direct_absorption_at_10_per_μm_eV": 4.85, "direct_absorption_at_589_nm_per_μm": 0, "efficiency_of_an_ideal_solar_cell_0.5_μm_thick_by_direct_absorption_percent": 0.0}, "ground_state": {"method": "r²SCAN", "program": "dft", "energy_above_hull_meV_per_atom": 137, "magnetic_order": "none"}, "notes_on_the_results": {"notes": ["Every transition is moved up by 0.90 eV, which without the coupling would make the least direct gap 5.24 eV, as in HSE06. The coupling narrows r²SCAN's least direct gap by 0.55 eV, to 3.78 eV, which the shift makes 4.69 eV. It narrows r²SCAN's band gap by 0.55 eV, and the same change turns the 5.24 eV in HSE06 into 4.69 eV.", "The polarisations' onsets lie close together: their spread, from where one reaches 1 per μm to where all do, is 0.01 eV.", "Up to 12 eV, the mean ε₂, smoothed by 0.1 eV, has 5 peaks, of which the lowest in energy and the most prominent are 1.2 at 5.1 eV, 3.1 at 7.7 eV, 1.7 at 9.9 eV and 1.9 at 11.5 eV.", "Without the coupling, by the same functional and shift, absorption would reach 1 per μm at 5.24 eV, which is at its band gap of 5.24 eV; the spread between polarisations would be 1.44 eV; the index at 589 nm would be 1.56; the Abbe number would be 39.5; a film's efficiency would be 0.0%.", "The remaining notes are on the crystal's structure and ground state.", "Another structure of this formula, one from the Materials Project in space group P2_1/c, lies 99 meV per atom below the crystal."]}, "run_times": {"this_property": ["r²SCAN single point (14 atoms, 45 k-points): 9 s on 4 vCPUs (AMD EPYC).", "HSE06 single point with band energies (14 atoms, 18 k-points, bands at 5 k-points): 15 s on 16 vCPUs (AMD EPYC).", "r²SCAN+SOC single point with band energies (14 atoms, 45 k-points, with a search for the band edges over many further k-points): 19 s on 16 vCPUs (AMD EPYC).", "r²SCAN+SOC single point with independent-particle optics (14 atoms, 63 k-points, 1,701-point k-mesh for the optics, 244 bands): 9.6 min on 16 vCPUs (AMD EPYC).", "r²SCAN single point with independent-particle optics (14 atoms, 63 k-points, 1,701-point k-mesh for the optics, 122 bands): 55 s on 16 vCPUs (AMD EPYC).", "r²SCAN single point with independent-particle optics (14 atoms, 75 k-points, 122 bands, k·p interpolation between the k-points): 58 s on 4 vCPUs (AMD EPYC).", "Together these used 3.0 vCPU-hours."]}}